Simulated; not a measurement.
{"formula": "Ba2Cu2IrO6", "space_group": "C2/m", "property": "magnetocrystalline anisotropy and orbital moments", "method": {"name": "r²SCAN with spin–orbit coupling, by second variation with a local stand-in for r²SCAN's exchange–correlation kernel in the spins' response", "program": "dft", "known_error": "On insulators with first-row d³ or high-spin d⁵ ions in our tests, it missed the measured anisotropy by up to 0.35 meV per magnetic atom."}, "notes": ["These values belong to the calculated collinear order, which may well not be the real one, and another order would have others.", "The finest k-mesh has 1,344 points, with 173 empty bands and a smearing of 0.1 eV.", "An element's sites are numbered as they come in the structure.", "The remaining notes are on the crystal's structure and ground state.", "The ground state's two gaps alone don't show whether spin–orbit coupling has inverted the bands.", "The magnetic orders were compared without spin–orbit coupling, which is strong on Ir, and can change which is lowest.", "r²SCAN+U can choose the wrong magnetic order, or give one to a crystal that really has none."], "caution": "Some of these results are doubtful; see the notes after them.", "values": {"anisotropy_constant_MJ_per_m3": null}, "structure": {"cell": {"a": 10.434, "b": 5.817, "c": 6.482, "beta": 127.2}, "sites": [["Ba", "4i", 0.2336, 0, 0.6764], ["Cu", "4i", 0.4084, 0, 0.2502], ["Ir", "2a", 0, 0, 0], ["O", "4i", 0.2336, 0, 0.2614], ["O", "8j", 0.0008, 0.2291, 0.7817]], "relaxed_in": "r²SCAN+U (U = 3 eV on Cu)", "starting_structure": "a calculated one from the Alexandria database"}, "ground_state": {"method": "r²SCAN+U", "program": "dft", "energy_above_hull_meV_per_atom": 72, "magnetic_order": "antiferromagnetic", "kind_of_order_is_decided_in_this_method": false}, "notes_on_the_results": {"notes": ["None of the figures below is given as a value, since r²SCAN loses the gap that the crystal has in its ground state.", "Spin–orbit coupling is added to the collinear state by second variation. In r²SCAN the spin moments within atomic spheres are Cu ±0.10, Ir ±0.84, O2 ±0.14, O1 ±0.08 μB. This calculation leaves out the U, so its moments and gap differ from the ground state's.", "The easiest direction comes out as [1 0 0.37]. Spins along [0.27 0 1] cost 2.86 meV per magnetic atom more, and along b, the hardest, 3.61. The barrier between the first two is K = 2.92 MJ/m³, to within about 0.43 from the k-points and their smearing.", "Orbital moments within atomic spheres, in second variation, with the spins along [1 0 0.37] and then along [0.27 0 1], and positive where parallel to the atom's spin: Cu −0.020 and 0.019; Ir 0.009 and 0.004; O2 0.011 and 0.006; O1 0.002 and 0.011 μB.", "In the calculated order, spins are parallel out to 5.82 Å, and opposed in all of the Ir–Ir pairs at 5.97 Å and in all at 6.07 Å. The real crystal's pattern can be another.", "The remaining notes are on the crystal's structure and ground state.", "The crystal's relaxation began in space group R-3m with 11 atoms in the primitive cell, and didn't keep that symmetry.", "The magnetic order is undecided, since the states that were compared may fill their orbitals differently.", "The crystal has moments on Ir, which has no U, and in our tests on such compounds so narrow a gap in r²SCAN+U was typically a seventh of HSE06's."]}, "run_times": {"this_property": ["r²SCAN single point with force-theorem magnetic anisotropy, 3 runs (22 atoms, spin-polarised): from 72 s (54 k-points) to 8.5 min (168 k-points, 1,344-point k-mesh for the non-self-consistent bands) on 16 vCPUs (AMD EPYC), summing to 12 min.", "pymatgen, Ewald sums of magnetic dipoles: 1 s on 4 vCPUs (Intel Xeon).", "Together these used 3.2 vCPU-hours."]}}